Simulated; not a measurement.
{"formula": "ThCr2Ge2", "space_group": "I4/mmm", "property": "optical response and colour of a metal", "method": {"name": "r²SCAN", "program": "dft", "known_error": "In our tests on 21 metals, its reflectance near 633 nm missed the measured one by 4 percentage points in the median, but by 19 to 28 in copper, TiN and AuAl₂, and in an earlier test by 38 in VN."}, "notes": ["The spectrum is that of independent particles, without local fields or spin–orbit coupling. The free electrons' damping isn't calculated, but taken as 0.1 eV. The transitions between bands are smeared by 0.1 eV, and their lifetimes, which would smooth peaks and dips, are left out.", "A reflectance is a flat surface's at normal incidence, and the colour is that of its mirror reflection in daylight. They and ε are means over polarisations. The film is free-standing and has that mean ε, and the sunlight is AM1.5G. The sphere is far smaller than the wavelength, and a value for a range is a mean over photon energy. The dip is the lowest clear local minimum from 390 to 750 nm, and its place is only rough.", "These are the figures of the magnetic order that is given, and can change much with that order. The plasma energy and colour can be far off if the moments are false.", "The lowest plasmon is taken as the first energy at which ε₁ rises through zero with an ε₂ under 2, or under 5 if that zero is sharp. The strongest peak of energy loss can lie far higher. Over 8 eV ε₁ often grazes zero, so the plasmon can be many eV wide, and another zero could have counted. Its energy hasn't been tested against measurement.", "The remaining notes are on the crystal's structure and ground state.", "r²SCAN can give a metal moments that are too large, or that the real one lacks, and can choose the wrong order.", "r²SCAN's large moments on Cr made several metals' volumes over 5% too large in our tests."], "structure": {"cell": {"a": 4.197, "c": 10.775}, "sites": [["Th", "2a", 0, 0, 0], ["Cr", "4d", 0, 0.5, 0.25], ["Ge", "4e", 0, 0, 0.3835]], "relaxed_in": "r²SCAN", "starting_structure": "a calculated one from the Materials Project"}, "values": {"unscreened_plasma_energy_of_free_electrons_eV": 2.22, "least_unscreened_plasma_energy_over_polarisations_eV": 2.1, "polarisation_of_plasmon_and_onset": "none, as they are those of the mean ε", "lowest_plasmon_eV": 16.11, "interband_onset_eV": null, "reflectance_percent": {"450 nm": 54, "550 nm": 49, "633 nm": 51, "650 nm": 50}, "permittivity_at_633_nm": {"ε1": 14, "ε2": 23}, "dip_in_reflectance": {"wavelength_nm": 490, "reflectance_percent": 45}, "interband_ε2": {"0.5 eV": 11, "0.75 eV": 7.0, "1 eV": 16, "1.25 eV": 18, "1.5 eV": 16, "2 eV": 23, "3 eV": 14, "5 eV": 11}, "colour_CIELAB": {"L*": 75, "a*": 3, "b*": -2, "C*": 4}, "sunlight_absorbed_by_an_opaque_piece_percent": 52, "daylight_through_a_10_nm_film_percent": 21, "width_of_hyperbolic_range_eV": 0.0, "absorption_of_a_small_sphere_in_water_um2_per_um3": {"400 to 700 nm": 10, "700 to 1350 nm": 3.5}, "mean_interband_ε2_from_800_to_2500_nm": 14}, "ground_state": {"method": "r²SCAN", "program": "dft", "energy_above_hull_meV_per_atom": 0, "magnetic_order": "antiferromagnetic"}, "notes_on_the_results": {"notes": ["The free electrons' plasma energy is 2.22 eV (2.3 across c and 2.1 along c). The mean ε₁ first rises through zero at 0.55 eV, but with an ε₂ of 12 that is too damped to count as a plasmon. The lowest zero that is sharp, or has little loss, is the plasmon at 16.11 eV.", "Up to 8 eV, the mean ε₂ of the transitions between bands has local peaks of 23 at 2.0 eV, 24 at 2.7 eV and 8.9 at 7.4 eV. It is already over 1 at 0.3 eV, the lowest energy that is looked at, so no onset is given. A clear window, in which it stays under 1 just above the plasmon, is looked for only where the plasmon lies under 5 eV.", "At 633 nm, depending on the polarisation, it reflects 48% across c and 56% along c, a contrast of 9 points by the unrounded values.", "Between 0.5 and 5 eV, a small sphere of it in water absorbs with its most prominent peak at 2.48 eV, where its cross-section for each volume is 11 μm² per μm³ and ε is 3.9 + 20i for the polarisation that absorbs most. By 5 eV that cross-section has risen further, to 45. The sphere's plasmon needs ε₁ near −3.5 and a small ε₂.", "From 3.93 eV to 5.02 eV, ε₁ is negative for one polarisation and positive for another, and that is the widest of several such stretches. But to count as hyperbolic it has to be larger in size than ε₂ in both, and no such range is 0.05 eV wide. Within that stretch it comes nearest at 4.75 eV, where ε is 2.7 + 9.7i across c and −2.9 + 10i along c."]}, "run_times": {"this_property": ["r²SCAN single point with independent-particle optics (5 atoms, 864 k-points, 51 empty bands, spin-polarised): 20 min on 4 vCPUs (AMD EPYC)."]}}